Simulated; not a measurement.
{"formula": "Ca3Ga2Si3O12", "space_group": "Ia-3d", "property": "band gap under pressure", "method": {"name": "r²SCAN, from cells of slightly less and more volume with the shape and atoms relaxed, at 0 K", "program": "dft", "known_error": "In our tests of r²SCAN on nine mostly stiff crystals without moments, the gap's dE/d ln V was on average 1.0 eV from the measured one and its dE/dP 7 meV per GPa, though a soft crystal's error per GPa can be many times that."}, "notes": ["The remaining notes are on the crystal's structure and ground state.", "The gap in r²SCAN is typically 20 to 30% too narrow, by our tests."], "structure": {"cell": {"a": 11.982}, "sites": [["Ca", "24c", 0.125, 0, 0.25], ["Ga", "16a", 0, 0, 0], ["Si", "24d", 0.375, 0, 0.25], ["O", "96h", 0.0388, 0.0477, 0.6542]], "relaxed_in": "r²SCAN", "starting_structure": "a calculated one from the Materials Project"}, "values": {"gap_slope_with_pressure_meV_per_GPa": 56.3, "gap_slope_with_log_volume_eV": -9.23, "least_direct_gap_slope_with_log_volume_eV": -9.23, "hydrostatic_bulk_modulus_GPa": 164}, "ground_state": {"method": "r²SCAN", "program": "dft", "energy_above_hull_meV_per_atom": 0, "band_gap_eV": 5.29, "magnetic_order": "none"}, "notes_on_the_results": {"notes": ["With 2% less and more volume (steps of 0.02 in ln V), and the shape and atoms relaxed, the pressure changes by +3.43 and −3.13 GPa, which is a bulk modulus of 164 GPa.", "The r²SCAN gap changes by +184 meV when squeezed and by −185 meV when stretched, so dE/d ln V is −9.23 eV and dE/dP is 56.3 meV per GPa.", "The gap stays direct, so the least direct gap has nearly the same slope."]}, "run_times": {"this_property": ["r²SCAN relaxation in a fixed cell, 3 runs (80 atoms, 4×4×4 k-mesh): from 23 s (1 step) to 52 s (4 steps) on 16 vCPUs (AMD EPYC), summing to 1.9 min.", "r²SCAN single point with band energies, 3 runs (80 atoms, 3×3×3 k-mesh, bands at 16 k-points): 35 to 65 s each on 16 vCPUs (AMD EPYC), summing to 2.4 min.", "Together these used 69 vCPU-minutes."]}}